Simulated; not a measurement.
{"material": "amorphous Sb₉As₇Se₈₄", "nominal_atomic_percent": {"As": 7.0, "Sb": 9.0, "Se": 84.0}, "how_its_cells_were_made": "A learned potential (a NEP) cooled 6 melts of about 100 atoms (starting temperature 1200 K) at 0.7 K/ps, under 0.3 GPa, and another, PET-MAD, annealed them. VASP, in r²SCAN+rVV10 without spin, then relaxed each glass's atoms and volume at 0 K. The melts were cooled under a load, which was chosen to bring six trial glasses near their measured densities. So fast a quench leaves more disorder than a real glass has, and the composition may really crystallise or unmix.", "cell": "Number 6 of 6. One cell's values scatter about the glass's.", "atoms_in_the_cell": {"As": 7, "Sb": 9, "Se": 84}, "structure": {"method": "A learned potential's quench, last relaxed in r²SCAN+rVV10 by our DFT code.", "cubic_cell_side_angstrom": 14.588, "positions_angstrom": {"As": [[5.16, 3.1, 13.21], [8.94, 13.02, 7.94], [13.97, 11.05, 0.52], [4.83, 5.99, 0.91], [0.48, 8.31, 8.21], [3.46, 12.97, 2.72], [13.5, 12.39, 11.68]], "Sb": [[11.66, 8.19, 2.09], [7.91, 7.12, 4.14], [4.86, 10.82, 12.74], [1.66, 9.86, 11.1], [3.67, 6.52, 6.6], [3.89, 0.15, 6.07], [13.96, 5.66, 0.6], [9.01, 5.61, 7.23], [11.34, 7.83, 11.7]], "Se": [[11.48, 6.42, 0.18], [0.93, 1.48, 5.59], [8.53, 10.62, 1.91], [6.3, 7.94, 0.98], [0.39, 1.48, 2.75], [2.14, 3.56, 0.29], [14.29, 12.14, 2.67], [13.52, 10.04, 12.02], [1.54, 1.44, 8.21], [3.35, 8.86, 4.09], [4.59, 12.88, 7.78], [4.18, 10.36, 10.29], [1.56, 3.85, 8.29], [8.98, 12.89, 2.13], [11.64, 10.42, 0.73], [0.51, 4.35, 6.26], [5.27, 13.59, 4.15], [8.98, 4.79, 11.88], [4.65, 11.19, 1.51], [9.62, 10.06, 11.89], [13.73, 6.71, 9.46], [4.92, 13.46, 12.53], [12.74, 4.37, 6.76], [4.91, 4.68, 11.3], [13.62, 13.14, 13.98], [11.47, 1.92, 11.84], [5.11, 5.74, 3.31], [9.68, 5.25, 4.69], [13.58, 13.72, 8.49], [0.92, 1.83, 12.02], [6.46, 4.44, 0.14], [3.76, 3.81, 3.65], [5.92, 14.42, 9.0], [7.28, 0.5, 14.29], [1.92, 4.52, 2.38], [8.59, 0.01, 6.17], [12.34, 11.68, 8.66], [4.12, 0.22, 1.33], [14.21, 7.61, 2.36], [11.24, 3.15, 13.89], [2.41, 10.53, 13.5], [8.77, 7.12, 11.88], [3.02, 9.53, 1.85], [9.33, 10.25, 9.58], [10.05, 14.48, 9.49], [12.0, 2.23, 6.38], [4.39, 6.71, 12.29], [13.35, 3.2, 3.15], [5.6, 8.29, 6.72], [9.67, 8.6, 5.4], [8.42, 7.06, 1.5], [10.88, 11.88, 6.87], [6.86, 1.21, 7.38], [1.16, 12.9, 8.57], [0.04, 7.6, 5.94], [14.55, 9.84, 5.18], [6.53, 7.78, 8.86], [9.02, 13.69, 11.45], [0.96, 7.48, 14.14], [2.64, 1.69, 10.47], [6.87, 9.94, 9.67], [8.03, 4.04, 9.86], [14.51, 3.96, 11.86], [8.3, 10.56, 5.56], [10.46, 12.27, 12.59], [10.64, 12.87, 3.83], [0.64, 1.61, 0.39], [1.38, 12.6, 10.99], [8.56, 1.71, 1.26], [12.65, 13.81, 3.02], [1.99, 6.91, 12.06], [2.5, 7.13, 8.85], [6.96, 10.28, 3.67], [10.82, 1.36, 0.73], [7.17, 1.94, 12.43], [1.56, 13.75, 5.47], [5.02, 4.56, 7.7], [9.8, 3.39, 8.38], [12.57, 3.54, 10.57], [3.14, 14.29, 13.84], [11.47, 2.19, 4.01], [6.83, 4.55, 6.19], [11.6, 7.7, 9.13], [2.22, 10.43, 5.44]]}}, "density": {"method": "The volume that VASP's r²SCAN+rVV10 gave after the learned potential's quench.", "known_error": "It was about 4% under the measured density in 32 chalcogenide glasses and films.", "g_per_cm3": 4.41}, "thermal_conductivity": {"method": "Calculated by the harmonic theory of Allen and Feldman, in r²SCAN+rVV10 without spin, by our plane-wave PAW DFT code. That relaxed the cell's atoms again at its volume, to 0.003 eV/Å, and found its force constants by perturbation theory, at 300 eV and Γ. They were interpolated to 4×4×4 wavevectors. The long-ranged forces of the Born charges are left out in this cell, and the levels there are smeared by 0.05 eV. A mode's diffusivity sums its couplings to the others by the heat flux, and we gave that sum's delta function a Gaussian's standard deviation of 0.34 meV, which is four spacings of the lower half of the modes. The modes have Bose–Einstein statistics, and the structure is frozen at every temperature. Anharmonicity, the long free paths of sound waves, any electrons' heat and a film's interfaces are left out.", "known_error": "It usually reads low, and it failed its check on changes. For about 35 chalcogenide glasses and films at room temperature, it gave a median of about 0.75 of the measured value, and 0.6 to 1.15 for eight in ten. Most bulk selenides read about 0.7, as did Ge₂Sb₂Te₅, the best-measured film, while one laboratory's films and two Te-rich glasses mostly read high. It followed the changes among bulk Ge–Ga–Se glasses, but among like tellurides it did worse than assuming none. Other temperatures are unchecked, and many such glasses soften or crystallise below 600 K.", "cautions": ["Some of these results are doubtful; see the notes after them."], "at_300_k_w_per_m_k": 0.135, "along_x_y_and_z_at_300_k_w_per_m_k": [0.149, 0.113, 0.144], "by_temperature_w_per_m_k": {"100 K": 0.126, "150 K": 0.131, "200 K": 0.134, "250 K": 0.135, "300 K": 0.135, "400 K": 0.136, "500 K": 0.136, "600 K": 0.136}, "notes_on_the_results": {"cautions": ["In this cell, some interpolated modes away from Γ are imaginary, and are left out.", "Its response to a field was very uneven, or off by over 10% by the program's estimate, so it was run again without the field."]}}, "run_times": ["r²SCAN+rVV10 relaxation, perturbation theory with a field and Allen–Feldman sums in our DFT code (100 atoms): 1,117 s on 16 vCPUs (AMD EPYC).", "r²SCAN+rVV10 relaxation, perturbation theory and Allen–Feldman sums in our DFT code (100 atoms): 938 s on 16 vCPUs (AMD EPYC)."]}